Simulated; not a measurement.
{"formula": "MnTiTaO6", "space_group": "P4_2nm", "property": "electric field gradients and quadrupole couplings", "method": {"name": "r²SCAN+U (U = 1.7 eV on Mn and 1.4 eV on Ti)", "program": "dft", "known_error": "In our tests on 74 crystals, none a known magnet or with a U, 83 quadrupole couplings lay typically 10% from the measured ones, but small ones can be far off, and in four salts with nearly degenerate d orbitals Fe's Mössbauer splittings were mostly 1.6 to 3 times too large."}, "notes": ["The gradients are for atoms at rest. Vzz is the tensor's principal value of largest size. A coupling is the size of eQVzz/h, for the isotope's tabulated quadrupole moment Q (Stone, IAEA, INDC(NDS)-0833, 2021). A site's number counts its element's sites in the structure's order.", "Spin–orbit coupling is left out, which can move the gradients at and beside Ta. In our tests it moved some heavy elements' by next to nothing, and Bi's in Bi₂Se₃ by over half.", "The gradients are those of the magnetic state, whose order, uneven filling of the orbitals or slight distortion can give a site a gradient or an asymmetry that the structure's symmetry forbids. Where it makes a site's atoms differ, the largest is given. An NQR line leaves out the hyperfine field of that order, which would split it.", "The remaining notes are on the crystal's structure and ground state.", "In our tests on oxides, the gap in r²SCAN with a U missed measured ones by 0.5 eV on average, and was about as often too wide as too narrow.", "r²SCAN+U can choose the wrong magnetic order, or give one to a crystal that really has none."], "caution": "Some of these results are doubtful; see the notes after them.", "values": {"sites": {"Mn": {"Vzz_1e21_V_per_m2": -9.14, "asymmetry": 0.25, "Vzz_axis": "at right angles to c (towards a neighbouring O)", "isotope": "55Mn", "quadrupole_coupling_size_MHz": 72.9, "highest_NQR_line_MHz": 21.6}, "Ti": {"Vzz_1e21_V_per_m2": 3.79, "asymmetry": 0.93, "isotope": "49Ti", "quadrupole_coupling_size_MHz": 22.6, "highest_NQR_line_MHz": 4.4}, "Ta": {"Vzz_1e21_V_per_m2": -24.7, "asymmetry": 0.41, "isotope": "181Ta", "quadrupole_coupling_size_MHz": 1892, "highest_NQR_line_MHz": 398}, "O1": {"Vzz_1e21_V_per_m2": 2.52, "asymmetry": 0.67, "isotope": "17O", "quadrupole_coupling_size_MHz": 1.56, "highest_NQR_line_MHz": 0.435}, "O2": {"Vzz_1e21_V_per_m2": 4.88, "asymmetry": 0.86, "isotope": "17O", "quadrupole_coupling_size_MHz": 3.02, "highest_NQR_line_MHz": 0.816}, "O3": {"Vzz_1e21_V_per_m2": 5.57, "asymmetry": 0.61, "isotope": "17O", "quadrupole_coupling_size_MHz": 3.45, "highest_NQR_line_MHz": 0.973}}}, "structure": {"cell": {"a": 4.7, "c": 8.914}, "sites": [["Mn", "2a", 0, 0, 0], ["Ti", "2a", 0, 0, 0.3334], ["Ta", "2a", 0, 0, 0.6651], ["O", "4c", 0.1872, 0.1872, 0.4961], ["O", "4c", 0.1947, 0.1947, 0.1652], ["O", "4c", 0.1962, 0.1962, 0.8322]], "relaxed_in": "r²SCAN+U (U = 1.7 eV on Mn and 1.4 eV on Ti)", "starting_structure": "a calculated one from the Alexandria database"}, "ground_state": {"method": "r²SCAN+U", "program": "dft", "energy_above_hull_meV_per_atom": 15, "magnetic_order": "antiferromagnetic"}, "notes_on_the_results": {"notes": ["By Löwdin's projections, Mn's d orbitals hold 4.98 electrons, and dxy + dx²−y² − (dxz + dyz)/2 − dz² is −0.44, with z along the axis of Vzz. These counts move charge from anions to cations, so they compare only between sites with like neighbours, and to about 0.03 electron. A positive imbalance makes Vzz more positive, but uneven p orbitals, which aren't counted, often outweigh it.", "Where the asymmetry is near 1, Vzz's sign and axis say little.", "The remaining notes are on the crystal's structure and ground state.", "The electrons with a U may settle in several states, and this is the lowest that a search found in this cell."]}, "run_times": {"this_property": ["r²SCAN+U single point with electric field gradients (36 atoms, 96 k-points, spin-polarised): 74 s on 16 vCPUs (AMD EPYC).", "r²SCAN+U single point (36 atoms, 96 k-points, spin-polarised): 67 s on 16 vCPUs (AMD EPYC).", "Together these used 38 vCPU-minutes."]}}